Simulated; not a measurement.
{"formula": "CaAl2Si2O8", "space_group": "P-3c1", "property": "effective masses", "method": {"name": "r²SCAN without spin–orbit coupling or phonons, as the bare bands' conductivity masses, averaged over each edge's carriers at 300 K", "program": "The DFT code and BoltzTraP2 26.3.1", "known_error": "In our tests against HSE06 with spin–orbit coupling, r²SCAN's mean masses were 8% off for the electrons of 12 semiconductors and 13% off for the holes of nine, which were mostly too light."}, "notes": ["A carrier's mass is the harmonic mean over directions.", "The distance to the next band is the least at one k-point, among the states within 0.1 eV of the edge.", "The remaining notes are on the crystal's structure and ground state.", "The gap in r²SCAN is typically 20 to 30% too narrow, by our tests."], "values": {"electron_mass_mₑ": 0.48, "electron_masses_by_direction_mₑ": {"in the ab plane": 0.46, "along c": 0.51}, "electron_density_of_states_mass_mₑ": 0.47, "effective_density_of_conduction_states_at_300_K_per_cm3": 8.2e+18, "conduction_bottom_at": "Γ", "distance_to_the_next_conduction_band_eV": 0.57, "hole_mass_mₑ": 3.0, "hole_masses_by_direction_mₑ": {"in the ab plane": 5.1, "along c": 1.6}, "hole_density_of_states_mass_mₑ": 5.1, "effective_density_of_valence_states_at_300_K_per_cm3": 2.9e+20, "valence_top_at": "Γ", "distance_to_the_next_valence_band_eV": 0.0}, "structure": {"cell": {"a": 5.111, "c": 14.725}, "sites": [["Ca", "2b", 0, 0, 0], ["Al", "4d", "1/3", "2/3", 0.1409], ["Si", "4d", "1/3", "2/3", 0.3641], ["O", "4d", "1/3", "2/3", 0.2565], ["O", "12g", 0.0135, 0.3908, 0.4034]], "relaxed_in": "r²SCAN", "starting_structure": "a calculated one from the Materials Project"}, "ground_state": {"method": "r²SCAN", "program": "dft", "energy_above_hull_meV_per_atom": 1, "magnetic_order": "none"}, "notes_on_the_results": {"notes": ["Two bands meet at the valence top, to within 5 meV."]}, "run_times": {"this_property": ["r²SCAN single point with band energies, 6 runs (26 atoms, 36 k-points): from 7 s (bands at 25 k-points) to 23 s (bands at 320 k-points) on 16 vCPUs (AMD EPYC), summing to 86 s.", "BoltzTraP2, band interpolation and Boltzmann transport (26 atoms, 8 bands, 219 irreducible k-points): 17 s on 4 vCPUs (AMD EPYC).", "Together these used 24 vCPU-minutes."]}}